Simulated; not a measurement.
{"formula": "HgP2", "space_group": "R3m", "property": "orbital make-up of the electronic states", "method": {"name": "r²SCAN+rVV10, with Löwdin's projections of the states", "program": "our DFT code", "known_error": "In our tests on 61 crystals, our DFT code and VASP agreed within 0.05 eV on a centre and 1 point on a share nine times in ten, but another choice of orbitals often changes a share by 10 to 60% of itself, and typically moves a centre by 0.1 eV, or by 0.3 for an early metal's d and 0.7 for a metal's p."}, "notes": ["Our DFT code projects the states on free atoms' orbitals, made orthogonal by Löwdin's method, and our own script averages over energy, so counts and shares are approximate.", "A shell's centre is the mean energy of the middle 80% of its filled states, over all its element's atoms, and its marks are the means around their 10% and 90% points. Its count includes its share of the bonds, so a formally empty shell has one too.", "Energies are from the valence-band top, and states are counted down to −17 eV. A shell may have gaps between its marks, so its centre is a mean and needn't be a level. Weight in a distant band can pull a mark far out, and the centre too.", "The shares of the highest filled and the lowest empty state are means over any states that are degenerate with them. Those within 0.3 eV can differ, since a flatter band nearby can outweigh that state.", "These states are calculated without spin–orbit coupling, which would split Hg 5d.", "The remaining notes are on the crystal's structure and ground state.", "Without spin–orbit coupling, a narrow gap in r²SCAN+rVV10 of a compound of Sb, Te, Hg or Tl can be too wide as well as too narrow."], "caution": "Some of these results are doubtful; see the notes after them.", "values": {"filled_shells": {"Hg 5d": {"electrons_per_atom": 10.0, "centre_eV": -5.77, "lower_mark_eV": -6.4, "upper_mark_eV": -5.2}, "P 3p": {"electrons_per_atom": 3.3, "centre_eV": -4.51, "lower_mark_eV": -10.8, "upper_mark_eV": -1.4}}, "shares_within_0.3_eV_of_the_valence_band_top_percent": {"P 3p": 26, "Hg 5d": 3, "the rest": 71}, "shares_within_0.3_eV_of_the_conduction_band_bottom_percent": {"P 3p": 65, "the rest": 35}, "shares_of_the_highest_filled_state_percent": {"P 3p": 14, "Hg 5d": 2, "the rest": 84}, "shares_of_the_lowest_empty_state_percent": {"P 3p": 72, "the rest": 27}}, "structure": {"cell": {"a": 3.263, "c": 22.164}, "sites": [["Hg", "3a", 0, 0, 0], ["P", "3a", 0, 0, 0.1975], ["P", "3a", 0, 0, 0.4753]], "relaxed_in": "r²SCAN+rVV10", "starting_structure": "a calculated one from the Alexandria database"}, "ground_state": {"method": "r²SCAN+rVV10", "program": "our DFT code", "energy_above_hull_meV_per_atom": 41, "magnetic_order": "none"}, "notes_on_the_results": {"notes": ["The rest of the states lies in shells that aren't named, such as most elements' outer s, or in no orbital, as between the atoms. At the valence-band top it is so large that the named shells are a poor description. Most metals' empty p shells aren't projected on, so their neighbours' counts and shares take in part of that weight.", "The remaining notes are on the crystal's structure and ground state.", "Another structure of this formula, one built by analogy with a form of CdP₂, in space group Pna2_1, lies 37 meV per atom below the crystal."]}, "run_times": {"this_property": ["Our DFT code, r²SCAN+rVV10 single point with density of states (3 atoms, 10×10×10 k-mesh, 20×20×20 k-mesh for the density of states): 12 s on 16 vCPUs (AMD EPYC)."]}}